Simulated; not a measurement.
{"formula": "Rb2SrMgH6", "space_group": "Fm-3m", "property": "Bader charges", "method": {"name": "r²SCAN, with Bader's analysis of the density", "program": "our DFT code", "known_error": "In our tests on over 100 crystals, our DFT code's and VASP's mean charges of an element differed by 0.01 e in the median, and by about 0.3 e at most, in perchlorates, where our DFT code's match a calculation with all the electrons."}, "notes": ["A Bader charge is not an oxidation state: in a salt it's usually smaller, and in an alloy it also counts how the atoms share the space.", "Our own script averages the atoms' charges, and gives any maximum of the density on a bond between two like atoms of a non-metal or metalloid to those atoms.", "The remaining notes are on the crystal's structure and ground state.", "The gap in r²SCAN is typically 20 to 30% too narrow, by our tests."], "values": {"mean_charges_e": {"Rb": 0.79, "Sr": 1.5, "Mg": 1.67, "H": -0.79}, "mean_basin_volumes_Å3": {"Rb": 27.5, "Sr": 19.9, "Mg": 6.1, "H": 15.2}}, "structure": {"cell": {"a": 8.829}, "sites": [["Rb", "8c", 0.25, 0.25, 0.25], ["Sr", "4a", 0, 0, 0], ["Mg", "4b", 0.5, 0.5, 0.5], ["H", "24e", 0.2726, 0, 0]], "relaxed_in": "r²SCAN", "starting_structure": "a calculated one from the Open Quantum Materials Database"}, "ground_state": {"method": "r²SCAN", "program": "our DFT code", "energy_above_hull_meV_per_atom": 42, "magnetic_order": "none"}, "run_times": {"this_property": ["Our DFT code, r²SCAN single point with Bader charges (10 atoms, 6×6×6 k-mesh): 7 s on 4 vCPUs (Intel Xeon)."]}}